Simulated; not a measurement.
{"formula": "Y2CuGaGe2", "space_group": "Pmm2", "property": "plasma frequency and Fermi velocity", "method": {"name": "r²SCAN", "program": "The DFT code and BoltzTraP2 26.3.1", "known_error": "In our tests on 28 metals, its plasma frequencies missed the measured ones by 13% in the median and were mostly too high, most of all in the magnets Fe and FeSn, at 1.7 and 2.6 times the measured."}, "notes": ["BoltzTraP2 interpolated the bands from 288 irreducible k-points. The sums over the Fermi surface are at 300 K, without spin–orbit coupling. The plasma frequency is Drude's, unscreened. All electrons are taken to have one mean free path λ, which isn't calculated. Correlations that make electrons heavier are left out."], "values": {"plasma_frequency_eV": 3.75, "rms_fermi_velocity_1e5_m_per_s": 5.3, "resistivity_times_mean_free_path_1e-16_ohm_m2": 19.8, "lowest_plasma_frequency_eV": 3.54, "highest_plasma_frequency_eV": 4.08, "resistivity_times_mean_free_path_along_best_axis_1e-16_ohm_m2": 16.7, "resistivity_times_mean_free_path_along_worst_axis_1e-16_ohm_m2": 23.3}, "structure": {"cell": {"a": 4.08, "b": 4.13, "c": 7.106}, "sites": [["Y", "1a", 0, 0, 0], ["Y", "1b", 0, 0.5, 0.4953], ["Cu", "1c", 0.5, 0, 0.3249], ["Ga", "1d", 0.5, 0.5, 0.8347], ["Ge", "1c", 0.5, 0, 0.6521], ["Ge", "1d", 0.5, 0.5, 0.1757]], "relaxed_in": "r²SCAN", "starting_structure": "a calculated one, made by putting other elements into a structure from the Materials Project or the Crystallography Open Database and relaxing it with the learned potential PET-OMat"}, "ground_state": {"method": "r²SCAN", "program": "dft", "energy_above_hull_meV_per_atom": 0, "magnetic_order": "none"}, "notes_on_the_results": {"notes": ["The plasma frequency is 4.08 eV along b, 3.60 along c and 3.54 along a, with a root mean square of 3.75. On their own k-mesh, these sums have 0.38 states per eV and atom at the Fermi level.", "The resistivity times λ is 16.7 × 10⁻¹⁶ Ω m² along b, 20.4 along a and 23.3 along c, with a harmonic mean of 19.8."]}, "run_times": {"this_property": ["r²SCAN single point with band energies (6 atoms, 392 k-points, bands at 120 k-points): 20 s on 4 vCPUs (AMD EPYC).", "r²SCAN single point with band energies, 2 runs (6 atoms, 392 k-points): 9 s (bands at 288 k-points) and 11 s (bands at 320 k-points) on 16 vCPUs (AMD EPYC).", "BoltzTraP2, band interpolation and Boltzmann transport, 2 runs (6 atoms, 3 bands): 4 s (120 irreducible k-points) and 5 s (288 irreducible k-points) on 4 vCPUs (AMD EPYC).", "Together these used 7.3 vCPU-minutes."]}}